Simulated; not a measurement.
{"formula": "Ca5Bi3F", "space_group": "I4/mcm", "property": "phonon spectrum", "method": {"name": "harmonic phonons by finite displacements in r²SCAN+rVV10", "program": "The DFT code for the forces and phonopy 4.13 for the interpolation, with our own scripts for the force constants and sums", "known_error": "In our tests of r²SCAN on insulators without moments, the highest optical frequency at Γ, without any longitudinal shift, was typically 1.3% from the measured one (91 crystals) and the entropy at 298 K 1.2% (62), with nine in ten within about 6 and 4%, but one soft polar mode was 30% too low."}, "notes": ["The force constants are from frozen waves at 4 distinct wavevectors, on a superlattice that is at least 17 Å across.", "The LO–TO splitting is from Born charges and ε∞ found by perturbation theory with r²SCAN.", "The optical frequencies at Γ are without the shift of the longitudinal modes.", "The sums over the modes are given whether or not the crystal survives to each temperature, and leave out anharmonicity and thermal expansion.", "An instability between the calculated wavevectors could be missed, as could a weak one to a uniform strain.", "The Debye temperature is that of a Debye spectrum with the same mean frequency, and can lie far from the usual one, which rests on the sound waves.", "The dispersion's lines are in the reciprocal axes of the conventional cell, and run from Γ up to the wave that doubles the primitive cell. A point with * is interpolated, which is least sure for the lowest branches, and can make a real mode imaginary. At ζ = 0 the longitudinal modes have their shift for that direction.", "Wavevectors q are in the reciprocal axes of the conventional cell.", "The vibrations are calculated without spin–orbit coupling, which can shift them with such heavy atoms.", "The remaining notes are on the crystal's structure and ground state.", "Without spin–orbit coupling, the gap in r²SCAN+rVV10 of a compound of Pb, Bi or Po can be far wider than the real one, as it is in PbTe and Bi₂Te₃.", "With spin–orbit coupling a gap in r²SCAN+rVV10 is usually too narrow, so it needn't be nearer the real one than the gap without."], "values": {"has_imaginary_modes": false, "highest_frequency_cm-1": 316, "optical_frequencies_at_gamma_cm-1": [38, 38, 53, 53, 56, 56, 61, 66, 67, 68, 71, 71, 79, 80, 84, 93, 100, 110, 115, 115, 116, 116, 118, 121, 124, 124, 133, 133, 136, 138, 156, 156, 168, 168, 171, 184, 184, 185, 187, 196, 211, 211, 211, 257, 257, 262, 262, 262, 266, 292, 295], "highest_longitudinal_frequency_at_gamma_cm-1": 314, "frequencies_at_zone_boundary_cm-1": {"q = (1/2, 0, 1/2)": [35, 35, 46, 46, 54, 54, 59, 59, 64, 64, 66, 66, 71, 71, 75, 75, 85, 85, 90, 90, 107, 107, 111, 111, 115, 115, 122, 122, 127, 127, 150, 150, 153, 153, 165, 165, 170, 170, 179, 179, 191, 191, 196, 196, 204, 204, 260, 260, 262, 262, 268, 268, 299, 299], "q = (1/2, 1/2, 0)": [38, 43, 44, 46, 50, 54, 57, 61, 63, 65, 66, 68, 69, 70, 77, 80, 82, 90, 90, 94, 98, 100, 100, 104, 114, 123, 127, 129, 131, 133, 134, 150, 154, 158, 159, 159, 175, 182, 183, 185, 186, 187, 190, 196, 200, 212, 256, 260, 261, 261, 269, 274, 293, 304], "q = (0, 0, 1)": [43, 43, 47, 47, 47, 53, 53, 64, 65, 66, 66, 66, 70, 77, 79, 79, 88, 89, 91, 99, 99, 106, 107, 107, 109, 109, 114, 126, 142, 144, 144, 144, 150, 161, 163, 163, 165, 169, 169, 183, 190, 190, 194, 194, 195, 198, 256, 260, 260, 265, 265, 273, 295, 316]}, "dispersion_cm-1": {"(ζ, 0, 0)": {"ζ = 0": [0, 0, 0, 38, 38, 53, 56, 56, 59, 61, 66, 67, 68, 71, 72, 79, 80, 84, 93, 100, 110, 115, 115, 116, 116, 118, 121, 124, 133, 133, 136, 138, 151, 156, 156, 168, 168, 171, 184, 185, 187, 188, 196, 211, 211, 213, 257, 257, 262, 262, 266, 276, 292, 295], "ζ = 1/2*": [37, 39, 42, 48, 51, 58, 59, 59, 59, 60, 66, 68, 70, 72, 74, 77, 85, 85, 88, 93, 97, 105, 112, 112, 113, 114, 117, 130, 133, 135, 145, 145, 151, 157, 160, 166, 169, 175, 177, 186, 186, 188, 192, 196, 205, 211, 256, 259, 261, 265, 268, 272, 293, 302], "ζ = 1": [43, 43, 47, 47, 47, 53, 53, 64, 65, 66, 66, 66, 70, 77, 79, 79, 88, 89, 91, 99, 99, 106, 107, 107, 109, 109, 114, 126, 142, 144, 144, 144, 150, 161, 163, 163, 165, 169, 169, 183, 190, 190, 194, 194, 195, 198, 256, 260, 260, 265, 265, 273, 295, 316]}, "(ζ, ζ, 0)": {"ζ = 0": [0, 0, 0, 38, 38, 53, 56, 56, 59, 61, 66, 67, 68, 71, 72, 79, 80, 84, 93, 100, 110, 115, 115, 116, 116, 118, 121, 124, 133, 133, 136, 138, 151, 156, 156, 168, 168, 171, 184, 185, 187, 188, 196, 211, 211, 213, 257, 257, 262, 262, 266, 276, 292, 295], "ζ = 1/4*": [29, 29, 38, 42, 45, 53, 53, 61, 61, 65, 66, 66, 69, 71, 72, 79, 82, 87, 90, 98, 100, 104, 109, 110, 114, 123, 125, 126, 129, 131, 134, 150, 152, 154, 165, 167, 171, 171, 182, 183, 184, 189, 190, 203, 211, 215, 259, 259, 259, 261, 266, 275, 293, 299], "ζ = 1/2": [38, 43, 44, 46, 50, 54, 57, 61, 63, 65, 66, 68, 69, 70, 77, 80, 82, 90, 90, 94, 98, 100, 100, 104, 114, 123, 127, 129, 131, 133, 134, 150, 154, 158, 159, 159, 175, 182, 183, 185, 186, 187, 190, 196, 200, 212, 256, 260, 261, 261, 269, 274, 293, 304]}, "(0, 0, ζ)": {"ζ = 0": [0, 0, 0, 38, 38, 53, 53, 56, 56, 61, 66, 67, 68, 71, 71, 79, 80, 84, 93, 100, 110, 115, 115, 116, 116, 118, 124, 124, 129, 133, 133, 138, 156, 156, 160, 168, 168, 171, 184, 184, 185, 187, 196, 211, 211, 211, 257, 257, 262, 262, 262, 266, 295, 314], "ζ = 1/2*": [26, 26, 40, 49, 49, 53, 53, 54, 59, 59, 66, 68, 69, 74, 74, 78, 87, 87, 90, 103, 105, 105, 113, 113, 116, 116, 116, 120, 128, 140, 140, 140, 159, 159, 161, 166, 168, 168, 174, 189, 189, 189, 193, 201, 201, 204, 259, 259, 261, 264, 264, 268, 295, 315], "ζ = 1": [43, 43, 47, 47, 47, 53, 53, 64, 65, 66, 66, 66, 70, 77, 79, 79, 88, 89, 91, 99, 99, 106, 107, 107, 109, 109, 114, 126, 142, 144, 144, 144, 150, 161, 163, 163, 165, 169, 169, 183, 190, 190, 194, 194, 195, 198, 256, 260, 260, 265, 265, 273, 295, 316]}}, "density_of_states": {"bin_width_cm-1": 20, "percent_of_modes": [0, 3, 11, 15, 8, 11, 7, 8, 8, 10, 4, 0, 3, 8, 2, 1]}, "mean_frequency_cm-1": 138, "mean_frequency_by_element_cm-1": {"Ca": 156, "Bi": 72, "F": 245}, "debye_temperature_of_the_mean_frequency_K": 264, "widest_gap_cm-1": 39, "branch_groups": [{"branches": 46, "range_cm-1": [0, 216], "kinetic_energy_percent": {"Ca": 57, "Bi": 39}}, {"branches": 6, "range_cm-1": [255, 276], "kinetic_energy_percent": {"Ca": 53, "F": 46}}, {"branches": 2, "range_cm-1": [292, 316], "kinetic_energy_percent": {"F": 80, "Ca": 20}}], "zero_point_energy_meV_per_atom": 25.6, "vibrational_free_energy_meV_per_atom": {"50 K": 25, "100 K": 19, "200 K": -6, "298 K": -42, "600 K": -195, "1000 K": -459}, "vibrational_entropy_J_per_K_mol_atoms": {"50 K": 6.3, "100 K": 16.1, "200 K": 30.4, "298 K": 39.6, "600 K": 56.7, "1000 K": 69.3}, "isochoric_heat_capacity_J_per_K_mol_atoms": {"50 K": 10.3, "100 K": 17.9, "200 K": 22.6, "298 K": 23.8, "600 K": 24.7, "1000 K": 24.8}, "isochoric_specific_heat_at_298_K_J_per_g_K": 0.253, "mean_on_site_force_constant_N_per_m": {"Ca": 65, "Bi": 76, "F": 71}, "rms_displacement_along_one_axis_at_298_K_Å": {"Ca": 0.118, "Bi": 0.103, "F": 0.108}, "rms_displacement_along_one_axis_at_0_K_Å": {"Ca": 0.057, "Bi": 0.036, "F": 0.064}, "rms_displacement_by_axis_at_298_K_Å": {"Ca": {"c": 0.116, "perpendicular to c": 0.119}, "Bi": {"c": 0.108, "perpendicular to c": 0.101}, "F": {"c": 0.096, "perpendicular to c": 0.113}}}, "structure": {"cell": {"a": 8.601, "c": 13.937}, "sites": [["Ca", "4c", 0, 0, 0], ["Ca", "16l", 0.1466, 0.6466, 0.1421], ["Bi", "4a", 0, 0, 0.25], ["Bi", "8h", 0.3429, 0.8429, 0], ["F", "4b", 0, 0.5, 0.25]], "relaxed_in": "r²SCAN+rVV10", "starting_structure": "a guess, made by putting other elements into another crystal's structure, and relaxing or resizing it with learned potentials"}, "ground_state": {"method": "r²SCAN+rVV10", "program": "dft", "energy_above_hull_meV_per_atom": 0, "magnetic_order": "none"}, "notes_on_the_results": {"notes": ["The zone's boundary is listed only where a wave doubles the cell. The softest mode there has 79% of its kinetic energy on Bi and 19% on Ca. Bi moves furthest."]}, "run_times": {"this_property": ["r²SCAN+rVV10 single point, 42 runs: from 13 s (18 atoms, 128 k-points) to 2.9 min (36 atoms, 64 k-points) on 16 vCPUs (AMD EPYC), summing to 75 min.", "r²SCAN DFPT permittivity and Born charges with their ground state (18 atoms, 75 k-points, further k-points of its own for the field's response): 96 s on 16 vCPUs (AMD EPYC).", "phonopy, phonon spectrum and thermal properties from given force constants (18 atoms): 4 s on 4 vCPUs (AMD EPYC).", "phonopy, phonon density of states from given force constants (18 atoms): 2 s on 4 vCPUs (AMD EPYC).", "phonopy, phonon dispersion from given force constants (18 atoms): 2 s on 4 vCPUs (AMD EPYC).", "Together these used 20 vCPU-hours."]}}